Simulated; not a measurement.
{"formula": "GaN", "space_group": "P6_3mc", "property": "point defect", "of": {"defect": "S on N's site"}, "method": {"name": "r²SCAN supercell at one k-point, searched from several starting structures in PBEsol, relaxed in VASP, given its energies by single points in our DFT code, corrected for its size, and set against HSE06's band edges, with VASP's changes of energy in a larger supercell of 140 atoms", "program": "VASP 6.6.1 for the supercells' structures, with our DFT code for their energies, our DFT code for the band edges and the permittivity, and pydefect 0.10.1 for the correction", "known_error": "Twenty donors' levels were 0.15 eV from measured ones on average, but the seven deeper than 0.1 eV were 0.4 off and the worst 1.4; formation energies were 0.5 eV off for Schottky and Frenkel pairs, nearly all in halides, and a like calculation of neutral oxygen vacancies was 0.8 eV off; those tests had no larger supercell. All those tests but the oxygen vacancies' had VASP's energies for the supercells, and not our DFT code's. The cells weren't relaxed again in our DFT code, which would usually change the energies only slightly."}, "notes": ["Charges from +1 to −1 were calculated, in a supercell of 72 atoms whose images lie 9.5 Å apart. There, at one mean-value k-point, away from Γ, VASP relaxed eight defect structures with PBEsol, and then, with r²SCAN, the best at each charge that the defect held. A relaxation stops, often at its first step in the second functional, once it is predicted to gain under 4 meV more in the first or 8 meV in the second, and that gain is counted. One that runs out of steps may have up to 50 meV left. The size correction (after Kumagai and Oba) uses a static permittivity of 9.6 to 10.6 by axis.", "The remaining notes are on the crystal's structure and ground state.", "The gap in r²SCAN is typically 20 to 30% too narrow, by our tests."], "caution": "Some of these results are doubtful; see the notes after them.", "structure": {"cell": {"a": 3.183, "c": 5.183}, "sites": [["Ga", "2b", "1/3", "2/3", 0], ["N", "2b", "1/3", "2/3", 0.3768]], "relaxed_in": "r²SCAN", "starting_structure": "a calculated one from the Materials Project"}, "values": {"host_band_gap_eV": 3.2, "stable_charges": [1, 0], "further_charges_may_be_stable": true, "transition_levels": [{"charges": "+1/0", "above_valence_band_eV": 3.17, "below_conduction_band_eV": 0.03, "kind": "shallow donor"}], "formation_energy_with_fermi_level_at_valence_band_top_eV": {"+1": -0.75, "0": 2.42}, "formation_energy_with_fermi_level_in_mid_gap_eV": 0.85, "growth_for_these_energies": {"favours_the_defect": "most", "chemical_potentials_from_elements_at_0_K_eV": {"S": -1.55, "N": -1.31}, "in_equilibrium_with": ["solid GaS from the Materials Project"]}}, "measured": ["Measured on GaN (P63mc): defect level below the conduction band 48 meV, or 0.048 eV (for S, donor, ion-implanted).", "Measured on GaN (P63mc): defect level below the conduction band 48 meV (for S, donor, ion-implanted).", "Measured on GaN (P63mc): defect level below the conduction band 48 meV (for S, donor, S-implanted and annealed, uncertainty 10 meV, temperature-dependent Hall)."], "ground_state": {"method": "r²SCAN", "program": "our DFT code", "energy_above_hull_meV_per_atom": 0, "magnetic_order": "none"}, "notes_on_the_results": {"notes": ["Aligned by the mean electrostatic potential, HSE06's valence-band top lies 0.56 eV below r²SCAN's, and its conduction-band bottom 0.30 eV above r²SCAN's, whose gap is 2.34 eV with the supercell's settings. Unless it is said below, a deep level stays put while those edges move, so its depth changes by that edge's shift.", "The formation energies and levels are from single points in our DFT code with r²SCAN, at the same k-point, on the structures that VASP relaxed: the perfect cell's and the defect's at a charge of +1. The elements' energies are our DFT code's too, as the chemical potentials are. The structures, the spins, the orbitals that decide which states count, the band masses and the changes in the larger supercell are VASP's. So are r²SCAN's own gap and band edges above.", "With r²SCAN, VASP also relaxed the states that are stable or nearly so in a larger supercell, of 140 atoms whose images lie 12.2 Å apart, and corrected them likewise. That changed their energies by −0.16 eV at +1. The results include those changes, while the structures and any other state's energy are the first cell's. Counting from the valence-band top, the first cell alone gave (+1/0) shallow, about 0.027 eV from the conduction-band bottom by a hydrogen-like model. A still larger cell might move the formation energy by up to as much again, either way.", "The level (+1/0) is shallow: no deeper state of its electron was found by a search that began in PBEsol, and a hydrogen-like model with a calculated band mass of 0.19 free-electron masses binds it by roughly 0.027 eV.", "At a charge of +1, it has 4 Ga at 2.23 to 2.26 Å, where N had 4 Ga at 1.95 Å.", "At a charge of −1 each of the search's usual starting structures that settled in PBEsol left the extra electrons in its conduction band, which lies too low, or just below it, in an orbital that reaches far from the defect. In the perfect supercell, the best of nine other k-points puts the lowest empty level 1.28 eV higher than the usual one does. So three distorted starting structures were relaxed again at that k-point, whose total energies can't be set against the usual one's. None gave a settled structure with those electrons localised below the usual k-point's conduction band. A DX centre isn't ruled out.", "N₂ is taken as no richer than at 1000 K and 1 bar, and all else is at 0 K. With the Fermi level less than 0.75 eV above the valence-band top its energy is below zero, so it would form until it had pushed the Fermi level back.", "Only the nearest neighbours are listed, so longer bonds may be left out. HSE06 often makes so wide a gap too narrow, by a few tenths of an eV or, in the widest, by over 2 eV, so levels may lie further from one edge or both than is given, and one just inside the true gap may be missed. The edges' error also passes into the formation energies of charged states, and of those with a shallow or localised carrier."]}, "run_times": {"this_property": ["Our DFT code, r²SCAN single point, 3 runs: from 5 s (4 atoms, 245 k-points) to 20 s (72 atoms, 1 k-point, charged cell) on 4 vCPUs, summing to 44 s.", "Our DFT code, HSE06 single point (4 atoms, 245 k-points): 9 s on 16 vCPUs (AMD EPYC).", "Our DFT code, r²SCAN single point with band energies (4 atoms, 486 k-points, bands at 4 k-points): 3 s on 4 vCPUs (AMD EPYC).", "Our DFT code, r²SCAN DFPT Γ-point phonons, permittivity and Born charges with their ground state (4 atoms, 486 k-points, 486-point k-mesh for the density and further k-points of its own for the field's response): 17 s on 4 vCPUs (AMD EPYC).", "pydefect, finite-size charge corrections, 8 runs: 2 s each on 4 vCPUs (AMD EPYC), summing to 16 s.", "Its runs, timed or not, include those on the perfect crystal, and any on an element, but not those behind its hull of competing phases."]}}